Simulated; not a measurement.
{"formula": "Ca2NiPd4As3", "space_group": "P-4m2", "property": "magnetic ground state among collinear orders", "method": {"name": "r²SCAN", "program": "dft", "known_error": "On metals of V to Ni other than oxides and halides in our tests, it told rightly whether a magnet has a net moment or is an antiferromagnet in 82 of 96, made strong magnets' net moments 14% too large on average, and gave moments to 13 of 22 that have no magnetic order. Its competing phases and elements may have used any of our builds. Put on one zero, their energies agreed within 0.13 meV per atom in nine of ten, but about one magnetic run in fifty ended in another state."}, "notes": ["The moments are spins alone, and a site's is that within a sphere whose radius is about 0.4 of its atom's shortest bond.", "A label such as Pd3 counts that element's sites, in the structure's order.", "Plain r²SCAN's moments in the antiferromagnetic metals that we tested were about right where the measured ones are large, but 1 to 2 μB too high where those are about 2 μB or less. Plain r²SCAN also gives moments, small or large, to many metals that have no magnetic order."], "caution": "Some of these results are doubtful; see the notes after them.", "values": {"magnetic_order": "antiferromagnetic", "kind_of_order_is_decided_in_this_method": false, "net_moment_μB_per_formula_unit": 0.0, "site_moments_μB": {"Ni": [0.8, -0.8], "Pd3": [0.07, -0.07]}, "list_of_orders": [{"order": "the ground state's order (spins opposed in none of the Ni–Ni pairs at 4.26 Å and all at 10.13 Å)", "energy_meV_per_magnetic_atom": -6.5}, {"order": "parallel spins", "energy_meV_per_magnetic_atom": 0}, {"order": "spins opposed in 1/4 of the Ni–Ni pairs at 4.26 Å and all at 10.13 Å", "energy_meV_per_magnetic_atom": 12.4}, {"order": "spins opposed in half of the Ni–Ni pairs at 4.26 Å and all at 10.13 Å", "energy_meV_per_magnetic_atom": 19.0}, {"order": "spins opposed in all of the Ni–Ni pairs at 4.26 Å and none at 10.13 Å", "energy_meV_per_magnetic_atom": 34}]}, "structure": {"cell": {"a": 4.257, "c": 10.127}, "sites": [["Ca", "2g", 0, 0.5, 0.2452], ["Ni", "1a", 0, 0, 0], ["Pd", "1c", 0.5, 0.5, 0.5], ["Pd", "1d", 0, 0, 0.5], ["Pd", "2g", 0, 0.5, 0.8754], ["As", "1b", 0.5, 0.5, 0], ["As", "2g", 0, 0.5, 0.6368]], "relaxed_in": "r²SCAN", "starting_structure": "a calculated one from the Alexandria database"}, "ground_state": {"method": "r²SCAN", "program": "dft", "energy_above_hull_meV_per_atom": 107}, "notes_on_the_results": {"notes": ["By their coarse meshes of k-points, the list's energies can be several meV off.", "The magnetic order is undecided, since the lowest states are too close to rank with confidence. One of them has a net moment of 0.9 μB per formula unit, and the values are for another. Spins are parallel out to 9.52 Å, and opposed in all of the Ni–Ni pairs at 10.13 Å and in all at 10.99 Å. The spins form alternating (001) layers, 10.1 Å apart.", "This is the lowest state found from eight collinear starts. The list's distances and energies, per Ni, are from rougher runs with fewer k-points, on the structure relaxed from parallel spins. With the full k-points, and relaxed only where that promised a gain, this state lies 2.8 meV per Ni below parallel spins. Relaxing this order promised next to no gain, so its structure is the one to which the parallel start relaxed. The list leaves out further states, from +22 up."]}}